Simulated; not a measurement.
{"formula": "KAm(NH2)4", "space_group": "C2/c", "property": "Bader charges", "method": {"name": "r²SCAN, with Bader's analysis of the density", "program": "our DFT code", "known_error": "In our tests on over 100 crystals, our DFT code's and VASP's mean charges of an element differed by 0.01 e in the median, and by about 0.3 e at most, in perchlorates, where our DFT code's match a calculation with all the electrons."}, "notes": ["A Bader charge is not an oxidation state: in a salt it's usually smaller, and in an alloy it also counts how the atoms share the space.", "Our own script averages the atoms' charges, and gives any maximum of the density on a bond between two like atoms of a non-metal or metalloid to those atoms.", "The values leave out spin–orbit coupling.", "The remaining notes are on the crystal's structure and ground state.", "Nearly all the compounds of Am from which the hull is built are copies of like elements' compounds, so a missing competing phase is likelier than usual.", "A partly filled 5f shell has several states in r²SCAN, and a calculation can end in one that is up to 0.1 eV per atom above the lowest, with another gap and another ranking of the magnetic orders. In our tests against measurement, r²SCAN bound trivalent americium too weakly, by about 0.8 eV for each Am atom, and tetravalent by 0.4. So it can make americium divalent where it really isn't.", "The ground state's moments on americium are the spins alone, without the orbital moments that spin–orbit coupling brings. In trivalent americium, the usual kind, the orbital moment cancels the spin, so americium may really have no moment.", "r²SCAN puts the filled 5f levels of americium too high and the empty ones too low, so the real gap may be much wider than r²SCAN's.", "The ground state's two gaps alone don't show whether spin–orbit coupling has inverted the bands.", "With spin–orbit coupling a gap in r²SCAN is usually too narrow, unless the bands are inverted, so it needn't be nearer the real one than the gap without.", "r²SCAN can choose the wrong magnetic order, or give one to a crystal that really has none."], "caution": "The crystal's structure or ground state is in some doubt; see the notes after the results.", "structure": {"cell": {"a": 7.447, "b": 16.498, "c": 6.222, "beta": 121.92}, "sites": [["K", "4e", 0, 0.1922, 0.25], ["Am", "4e", 0, 0.433, 0.25], ["N", "8f", 0.2267, 0.4568, 0.7182], ["N", "8f", 0.2185, 0.3317, 0.2157], ["H", "8f", 0.1253, 0.0191, 0.1997], ["H", "8f", 0.1348, 0.1532, 0.7466], ["H", "8f", 0.1491, 0.3066, 0.039], ["H", "8f", 0.2321, 0.4203, 0.8545]], "relaxed_in": "r²SCAN", "starting_structure": "a guess, made by putting other elements into another crystal's structure, with its cell estimated from like compounds, by learned potentials and a fit to DFT's volumes"}, "values": {"mean_charges_e": {"K": 0.84, "Am": 2.02, "N": -1.35, "H": 0.32}, "mean_basin_volumes_Å3": {"K": 21.1, "Am": 19.6, "N": 19.4, "H": 5.5}}, "ground_state": {"method": "r²SCAN", "program": "our DFT code", "energy_above_hull_meV_per_atom": 8, "magnetic_order": "ferromagnetic", "kind_of_order_is_decided_in_this_method": false}, "notes_on_the_results": {"notes": ["The remaining notes are on the crystal's structure and ground state.", "The magnetic order is undecided, since the lowest states are too close to rank with confidence.", "The gap depends on the order: in r²SCAN and on the same k-points, another state, with opposed spins and no net moment, has a gap that is 0.06 eV wider."]}, "run_times": {"this_property": ["Our DFT code, r²SCAN single point with Bader charges (28 atoms, 144 k-points, spin-polarised): 35 s on 16 vCPUs (Intel Xeon)."]}}